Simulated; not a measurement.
{"formula": "V4Fe4Ir5", "space_group": "I4/m", "property": "Mössbauer parameters", "of": {"nucleus": "193Ir"}, "method": {"name": "r²SCAN", "program": "dft", "known_error": "These runs use the DFT code's usual PAW data, as the ground state did."}, "notes": ["The hyperfine field rests on the calculated magnetic order, leaves out its orbital and dipolar parts, which can be as large, and isn't given as a value. It has hardly been tested at this nucleus, and may be several times off.", "Spin–orbit coupling is left out, which can move the gradients at and beside Ir. In our tests it moved some heavy elements' by next to nothing, and Bi's in Bi₂Se₃ by over half.", "The gradients are those of the magnetic state, whose order, uneven filling of the orbitals or slight distortion can give a site a gradient or an asymmetry that the structure's symmetry forbids.", "The remaining notes are on the crystal's structure and ground state.", "r²SCAN puts the magnetic metals Cr, Fe and Co too low in energy beside many of their compounds, so one that has been made can seem unstable, most of all where that element is among its competing phases.", "r²SCAN can give a metal moments that are too large, or that the real one lacks, and can choose the wrong order."], "caution": "Some of these results are doubtful; see the notes after them.", "structure": {"cell": {"a": 9.575, "c": 3.799}, "sites": [["V", "8h", 0.1356, 0.2358, 0], ["Fe", "8h", 0.083, 0.6092, 0], ["Ir", "2a", 0, 0, 0], ["Ir", "8h", 0.3039, 0.4435, 0]], "relaxed_in": "r²SCAN", "starting_structure": "a calculated one from the Alexandria database"}, "values": {"sites": {"Ir1": {"isomer_shift_mm_per_s": 0.81, "quadrupole_splitting_mm_per_s": 0.07, "Vzz_1e21_V_per_m2": 0.47, "asymmetry": 0, "Vzz_axis": "along c", "contact_hyperfine_field_T": null}, "Ir2": {"isomer_shift_mm_per_s": 1.24, "quadrupole_splitting_mm_per_s": -0.12, "Vzz_1e21_V_per_m2": -0.74, "asymmetry": 0.38, "Vzz_axis": "at right angles to c", "contact_hyperfine_field_T": null}}, "mean_isomer_shift_mm_per_s": 1.15}, "ground_state": {"method": "r²SCAN", "program": "dft", "energy_above_hull_meV_per_atom": 115, "magnetic_order": "ferrimagnetic"}, "notes_on_the_results": {"notes": ["The parameters are for atoms at rest. Velocities are for the γ ray of 73 keV. The splitting has the sign of eQVzz, for the ground level's tabulated quadrupole moment Q of +751 mb (Stone, IAEA, INDC(NDS)-0833, 2021). A site's number counts its element's sites in the structure's order.", "At Ir1, a coarser mesh of k-points changes the quadrupole splitting by 0.01 mm/s.", "At Ir1 the calculation gives a contact hyperfine field of −7.5 T, counted as positive along the crystal's net spin moment.", "At Ir2 the calculation gives a contact hyperfine field of +13.8 T, counted as positive along the crystal's net spin moment.", "By Löwdin's projections in the DFT code, Ir1's d orbitals hold 7.98 electrons, and dxy + dx²−y² − (dxz + dyz)/2 − dz² is +0.08, with z along the axis of Vzz; Ir2's d orbitals hold 7.99 electrons, and dxy + dx²−y² − (dxz + dyz)/2 − dz² is +0.04, with z along the axis of Vzz. These counts move charge from anions to cations, so they compare only between sites with like neighbours, and to about 0.03 electron. A positive imbalance makes Vzz more positive, but uneven p orbitals, which aren't counted, often outweigh it.", "The isomer shift is against Ir metal, from the density at the nucleus by a straight line that is fitted to the measured shifts of 7 sites. So few sites make the known error itself unsure, and five of them are complex ions, which we calculated in salts of our own choice.", "The remaining notes are on the crystal's structure and ground state.", "The search of magnetic orders also led to another form, with space group C2/m and 13.40 Å³ per atom, which is 4 meV per atom lower."]}, "run_times": {"this_property": ["r²SCAN single point with electric field gradients (13 atoms, 1,296 k-points, spin-polarised): 72 s on 16 vCPUs (Intel Xeon).", "r²SCAN single point with electric field gradients on a coarser k-mesh as a check (13 atoms, 648 k-points, spin-polarised): 3.2 min on 16 vCPUs (Intel Xeon).", "r²SCAN single point (13 atoms, 648 k-points, spin-polarised): 29 s on 16 vCPUs (AMD EPYC).", "Together these used 78 vCPU-minutes."]}}